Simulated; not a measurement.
{"formula": "EuPd2As2", "space_group": "I4/mmm", "property": "magnetic ordering temperature, exchange couplings and magnons", "method": {"name": "r²SCAN+U (U = 5.4 eV on Eu) linear response, with a classical Monte Carlo", "program": "The DFT code and UppASD 6.0.2"}, "notes": ["These values belong to the calculated collinear order, which may well not be the real one, and another order would have others.", "The spins are turned slightly, with all the electrons free to relax, and the energy is mapped on E = −Σ J e·e over pairs of unit vectors, so a positive J favours parallel spins.", "The model leaves out anisotropy, which can hold a collinear order against a small gain.", "The Curie–Weiss temperature is much rougher than an ordering temperature, and can have the wrong sign where couplings compete.", "A coupling's neighbours are the number of such pairs that an atom of its first site has, on average.", "The remaining notes are on the crystal's structure and ground state.", "r²SCAN puts Eu's filled 4f levels too high, which narrows the gap of a compound of divalent Eu or closes it, and its volume can be 5% too small.", "r²SCAN can choose the wrong magnetic order in a metal."], "caution": "Some of these results are doubtful; see the notes after them.", "structure": {"cell": {"a": 4.326, "c": 10.321}, "sites": [["Eu", "2a", 0, 0, 0], ["Pd", "4d", 0, 0.5, 0.25], ["As", "4e", 0, 0, 0.3793]], "relaxed_in": "r²SCAN", "starting_structure": "a calculated one from the Materials Project"}, "values": {"neel_temperature_K": null, "mean_field_temperature_K": null, "curie_weiss_temperature_K": -32, "model_keeps_the_order": false, "magnon_bandwidth_meV": null, "mean_spins_with_what_they_induce_μB": {"Eu": 7.02}, "chief_couplings": [{"pair": "Eu–Eu", "distance_Å": 4.33, "neighbours": 4, "spins": "half opposed", "J_meV": -0.28}, {"pair": "Eu–Eu", "distance_Å": 6.0, "neighbours": 8, "spins": "half opposed", "J_meV": -0.18}, {"pair": "Eu–Eu", "distance_Å": 6.12, "neighbours": 4, "spins": "opposed", "J_meV": -1.0}, {"pair": "Eu–Eu", "distance_Å": 8.57, "neighbours": 16, "spins": "half opposed", "J_meV": -0.07}, {"pair": "Eu–Eu", "distance_Å": 11.19, "neighbours": 8, "spins": "half opposed", "J_meV": -0.03}, {"pair": "Eu–Eu", "distance_Å": 12.0, "neighbours": 8, "spins": "parallel", "J_meV": -0.04}]}, "measured": ["The measured magnetic order is antiferromagnetic, down to 1.8 K, by magnetic susceptibility, on a single crystal (Anand and Johnston, arXiv:1402.3552, 2014).", "The measured Néel temperature is 11 K, by magnetic susceptibility, on a single crystal (Anand and Johnston, arXiv:1402.3552, 2014).", "The measured Weiss temperature is −32.8 K, along c, from the magnetic susceptibility, on a single crystal (Anand and Johnston, arXiv:1402.3552, 2014).", "The measured Weiss temperature is −28.1 K, in the basal plane, from the magnetic susceptibility, on a single crystal (Anand and Johnston, arXiv:1402.3552, 2014).", "A real order can be non-collinear, or repeat over a longer distance than any of the few arrangements that are calculated.", "A measured Weiss temperature is the intercept of a fit, and depends on the range that is fitted and on the crystal field as well as on the exchange.", "Measured: Curie-Weiss temperature -28.1 K (in the basal plane, from the magnetic susceptibility, on a single crystal).", "Measured: Curie-Weiss temperature -32.8 K (along c, from the magnetic susceptibility, on a single crystal)."], "ground_state": {"method": "r²SCAN", "program": "dft", "energy_above_hull_meV_per_atom": 0, "magnetic_order": "antiferromagnetic"}, "notes_on_the_results": {"notes": ["Europium's couplings are weak, so they can be sensitive to the PAW data, to the U, and to the orbitals on which that acts, which here are orthogonalised pseudo-atomic ones.", "In this calculation it is a metal.", "All of one atom's couplings add up to: Eu +3.46 meV. In such a sum each counts as positive where it favours this order. The model fades them out between 12 and 24 Å, and each sum is of the faded ones, though the chief couplings are given whole. In the model, parallel spins lie 5.9 meV per spin above this order, with the structure held.", "Cooled in UppASD, the model ends in a spiral or canted state, 0.37 meV per spin below this order. That gain is 17.3% of the cooled state's energy. In that state the Eu–Eu pairs at 6.00 Å that are parallel in this order have a mean cosine of 0.00, and the Eu–Eu pairs at 6.00 Å that are opposed in this order have a mean cosine of −0.06.", "In a classical Monte Carlo (UppASD) the cooled state orders at 10 K, against 16 K in mean field. Since that state isn't the collinear order that was calculated, neither of its temperatures is given as a value. Couplings from small turns may not hold so far from the calculated order, so they suggest only that turning some spins would lower it.", "The response is on a k-mesh of 540 points, with a smearing of 0.1 eV.", "A metal's distant couplings converge slowly. In our test on 142 metals of up to 16 atoms, by the force theorem, a k-mesh 1.5 times as fine, with the couplings faded out by 36 Å, changed the mean-field temperature by a median 1%. It changed those stiffnesses and magnon speeds that we would give as values by a median 3%, and one in ten by over 14%, and it reversed the order's stability against small turns in 9 of the metals."]}, "run_times": {"this_property": ["r²SCAN+U single point (10 atoms, 100 k-points, spin-polarised, light settings): 18 s on 4 vCPUs (AMD EPYC).", "r²SCAN+U single point with exchange couplings (10 atoms, 540 k-points, spin-polarised): 6.3 min on 16 vCPUs (Intel Xeon).", "UppASD, classical Heisenberg Monte Carlo temperature scan with the model's ground state (2 spins and 588 couplings per cell, supercells of some thousands of spins): 6.1 min on 2 vCPUs (Intel Xeon).", "Together these used 1.9 vCPU-hours."]}}